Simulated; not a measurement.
{"formula": "La2Ir4SbAs3", "space_group": "P-4m2", "property": "orbital make-up of the electronic states", "method": {"name": "r²SCAN, with Löwdin's projections of the states", "program": "our DFT code", "known_error": "In our tests on 61 crystals, our DFT code and VASP agreed within 0.05 eV on a centre and 1 point on a share nine times in ten, but another choice of orbitals often changes a share by 10 to 60% of itself, and typically moves a centre by 0.1 eV, or by 0.3 for an early metal's d and 0.7 for a metal's p."}, "notes": ["Our DFT code projects the states on free atoms' orbitals, made orthogonal by Löwdin's method, and our own script averages over energy, so counts and shares are approximate.", "A shell's centre is the mean energy of the middle 80% of its filled states, over all its element's atoms, and its marks are the means around their 10% and 90% points. Its count includes its share of the bonds, so a formally empty shell has one too.", "Energies are from the Fermi level, and states are counted down to −12 eV, or −17 for La 5d, Sb 5s, Sb 5p, As 4s and As 4p. A shell may have gaps between its marks, so its centre is a mean and needn't be a level. Weight in a distant band can pull a mark far out, and the centre too.", "Densities of states are of both spins, and are converged to about 5%, except beside narrow peaks and in dips. Those at the Fermi level are averaged over about 0.1 eV, so beside a steep edge they take in its tail.", "The rest of the states lies in shells that aren't named, such as most elements' outer s, or in no orbital, as between the atoms. Most metals' empty p shells aren't projected on, so their neighbours' counts and shares take in part of that weight.", "The d shell of La is wide enough to take in part of the neighbours' states, so its weight in the filled states and at the Fermi level can be too high.", "The f shell of La is empty in the free atom, so its count is mixed in from other states, and its weight in the filled states and at the Fermi level depends much on the projection.", "These states are calculated without spin–orbit coupling, which would split Ir 5d and Sb 5p."], "structure": {"cell": {"a": 4.315, "c": 10.445}, "sites": [["La", "2g", 0, 0.5, 0.2418], ["Ir", "1a", 0, 0, 0], ["Ir", "1b", 0.5, 0.5, 0], ["Ir", "2g", 0, 0.5, 0.6329], ["Sb", "1c", 0.5, 0.5, 0.5], ["As", "1d", 0, 0, 0.5], ["As", "2g", 0, 0.5, 0.8659]], "relaxed_in": "r²SCAN", "starting_structure": "a calculated one from the Alexandria database"}, "values": {"filled_shells": {"La 5d": {"electrons_per_atom": 2.2, "centre_eV": -2.91, "lower_mark_eV": null, "upper_mark_eV": -0.4}, "La 4f": {"electrons_per_atom": 0.2, "centre_eV": -1.98, "lower_mark_eV": -5.2, "upper_mark_eV": -0.2}, "Ir 5d": {"electrons_per_atom": 8.0, "centre_eV": -3.17, "lower_mark_eV": -5.6, "upper_mark_eV": -1.3}, "Sb 5s": {"electrons_per_atom": 1.5, "centre_eV": -10.45, "lower_mark_eV": -12.7, "upper_mark_eV": -3.8}, "Sb 5p": {"electrons_per_atom": 3.1, "centre_eV": -4.6, "lower_mark_eV": -8.1, "upper_mark_eV": -1.0}, "As 4s": {"electrons_per_atom": 1.6, "centre_eV": -12.19, "lower_mark_eV": -13.1, "upper_mark_eV": -5.8}, "As 4p": {"electrons_per_atom": 3.4, "centre_eV": -4.86, "lower_mark_eV": -6.9, "upper_mark_eV": -1.3}}, "states_at_the_fermi_level_per_eV_per_atom": 0.44, "mean_states_per_eV_per_atom_in_ranges_from_the_fermi_level": {"−1.5 to 0 eV": 0.54, "−0.3 to 0 eV": 0.48, "0 to 0.3 eV": 0.49, "0 to 1.5 eV": 0.42}, "shares_at_the_fermi_level_percent": {"Ir 5d": 39, "La 5d": 20, "As 4p": 19, "Sb 5p": 6, "La 4f": 5, "As 4s": 3, "Sb 5s": 1, "the rest": 8}, "states_at_the_fermi_level_per_eV_per_atom_of_its_element": {"La 5d": 0.45, "La 4f": 0.11, "Ir 5d": 0.43, "Sb 5s": 0.05, "Sb 5p": 0.25, "As 4s": 0.04, "As 4p": 0.27}}, "ground_state": {"method": "r²SCAN", "program": "our DFT code", "energy_above_hull_meV_per_atom": 91, "magnetic_order": "none"}, "notes_on_the_results": {"notes": ["Part of La 5d lies far down, among the s bands, which pull its lower mark down to −8.9 eV, so that isn't given as a value.", "Within 1.5 eV of the Fermi level the density of states, per eV and atom and averaged over about 0.1 eV, is highest (0.68) at the lower end of that range. Within 1.5 eV of the Fermi level it is lowest (0.23) at +1.25 eV."]}, "run_times": {"this_property": ["Our DFT code, r²SCAN single point with density of states (10 atoms, 256 k-points, 1,575-point k-mesh for the density of states): 28 s on 16 vCPUs (AMD EPYC)."]}}